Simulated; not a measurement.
{"formula": "Ga2S3", "space_group": "I4_1md", "property": "band gap", "method": {"name": "HSE06, without phonons or spin–orbit coupling, but for the values that name the coupling", "program": "dft", "known_error": "In our tests on 150 semiconductors to which it gave 1 to 4 eV, HSE06 missed the measured gap by 0.3 eV on average, and was up to about 1 eV too narrow in ionic ones."}, "caution": "The crystal's structure or ground state is in some doubt; see the notes after the results.", "structure": {"cell": {"a": 6.737, "c": 10.522}, "sites": [["Ga", "8b", 0, 0.2333, 0], ["S", "4a", 0, 0, 0.6258], ["S", "8b", 0, 0.2493, 0.2165]], "relaxed_in": "r²SCAN+rVV10", "starting_structure": "a calculated one from the Alexandria database"}, "values": {"band_gap_eV": 3.75, "gap_type": "direct", "valence_top_at": "Γ", "conduction_bottom_at": "Γ", "least_direct_gap_eV": 3.75, "band_gap_with_spin_orbit_eV": 3.73}, "measured": ["Measured on Ga2S3 (α): band gap 3.42 eV (77 K, transmission and reflectivity).", "Measured on Ga2S3 (monoclinic, Cc): band gap 3.05 eV (single crystal, 300 K, thermoreflectance).", "Measured on Ga2S3 (Cc): band gap 3.2 eV.", "Measured on Ga2S3 (α): optical gap 3.42 eV (77 K)."], "ground_state": {"method": "r²SCAN+rVV10", "program": "dft", "energy_above_hull_meV_per_atom": 31, "band_gap_eV": 3.1, "magnetic_order": "none"}, "notes_on_the_results": {"notes": ["The gap with spin–orbit coupling is HSE06's, less the 0.02 eV that the coupling takes from the gap in r²SCAN on this structure.", "The remaining notes are on the crystal's structure and ground state.", "The crystal lies 31 meV per atom above another structure of this formula, a measured one (COD 8101056) in space group Cc."]}, "run_times": {"this_property": ["HSE06 single point with band energies (10 atoms, 3×3×3 k-mesh, bands at 4 k-points): 16 s on 16 vCPUs (AMD EPYC).", "r²SCAN single point, 2 runs (10 atoms): 9 s (75 k-points) and 12 s (200 k-points) on 4 vCPUs (AMD EPYC).", "r²SCAN single point with band energies, 2 runs (10 atoms, 75 k-points): 9 s (bands at 8 k-points) and 15 s (bands at 34 k-points) on 4 vCPUs (AMD EPYC).", "r²SCAN+SOC single point with band energies (10 atoms, 75 k-points, with a search for the band edges over many further k-points): 29 s on 16 vCPUs (AMD EPYC).", "Together these used 15 vCPU-minutes.", "Of these, the runs added for a study of the band edges with spin–orbit coupling (methods run: r²SCAN, r²SCAN+SOC) used 11 vCPU-minutes.", "A calculation may also rest on runs that weren't added for it."]}}